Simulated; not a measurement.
{"formula": "Na2Sr3PuO6", "space_group": "C2/m", "property": "refractive index and optical absorption", "method": {"name": "r²SCAN by independent particles, moved to HSE06's gap, without excitons, local fields, phonons or spin–orbit coupling", "program": "dft", "known_error": "We have no test on magnets, and in our tests on 54 other crystals with direct gaps over 1.2 eV, it missed the refractive index measured below the gap by 3% on average."}, "notes": ["Spin–orbit coupling, which is left out, splits a partly filled f shell, and may change the gap and this spectrum markedly.", "The onsets share the error of HSE06's gap. We have no test on such magnets, and in our tests on four magnetic dioxides of actinides HSE06 missed the measured gap by 0.3 eV on average.", "The remaining notes are on the crystal's structure and ground state.", "A partly filled 5f shell has several states in r²SCAN, and a calculation can end in one that is up to 0.1 eV per atom above the lowest, with another gap and another ranking of the magnetic orders.", "r²SCAN puts the filled 5f levels of plutonium too high and the empty ones too low, so the real gap may be much wider than r²SCAN's, as it was by 1.5 to 2 eV in our tests of three dioxides.", "r²SCAN can choose the wrong magnetic order, or give one to a crystal that really has none."], "caution": "Some of these results are doubtful; see the notes after them.", "structure": {"cell": {"a": 6.135, "b": 10.59, "c": 6.071, "beta": 109.41}, "sites": [["Na", "4g", 0, 0.1656, 0], ["Sr", "2c", 0, 0, 0.5], ["Sr", "4h", 0, 0.326, 0.5], ["Pu", "2b", 0, 0.5, 0], ["O", "4i", 0.2835, 0, 0.2395], ["O", "8j", 0.2306, 0.3496, 0.2393]], "relaxed_in": "r²SCAN", "starting_structure": "a calculated one from the Alexandria database"}, "values": {"refractive_index_at_long_wavelengths": 1.81, "electronic_permittivity": 3.29, "refractive_index_at_589_nm": 1.84, "refractive_index_at_589_nm_by_polarisation": {"at 3° from b": 1.82, "at 4° from a": 1.83, "nearly perpendicular to the ab plane": 1.88}, "birefringence_at_long_wavelengths": 0.057, "birefringence_at_589_nm": 0.065, "abbe_number": 39, "onset_of_direct_absorption_at_1_per_μm_eV": 3.52, "onset_above_band_gap_eV": 0.12, "onset_of_direct_absorption_at_10_per_μm_eV": 5.61, "direct_absorption_at_589_nm_per_μm": 0, "efficiency_of_an_ideal_solar_cell_0.5_μm_thick_by_direct_absorption_percent": 0.6}, "ground_state": {"method": "r²SCAN", "program": "dft", "energy_above_hull_meV_per_atom": 27, "magnetic_order": "antiferromagnetic", "kind_of_order_is_decided_in_this_method": false}, "notes_on_the_results": {"notes": ["Every transition is moved up by 2.17 eV, which makes the least direct gap 3.52 eV, as in HSE06. The band gap in HSE06 is 3.40 eV, and without phonons nothing is absorbed between the two.", "The transition across r²SCAN's least direct gap is forbidden or nearly so: its Kane energy 2|p|²/m is under 0.01 eV. No transition at that point up to 3.0 eV higher has a mean Kane energy of 1 eV.", "Some polarisation reaches 1 per μm at 3.52 eV, and each has done so by 4.71 eV. But they don't all reach it at once until 5.17 eV.", "Up to 11 eV, the mean ε₂, smoothed by 0.1 eV, has peaks of 3.3 at 7.5 eV and 3.0 at 8.6 eV.", "The shift exceeds the gap that it corrects, so the strength of the absorption near the edge is uncertain. Where that absorption is strong, the index is uncertain too, even at long wavelengths. In a magnet one shift for all transitions is crude, and those within an ion's own shell, which colour many such crystals, are missing. With Pu, spin–orbit coupling could lower the edge by anything from almost nothing to about 1.2 eV, and no value from this spectrum is corrected for that. If p, d or f levels of Pu form a band edge, spin–orbit coupling mixes them, which can brighten a weak or forbidden transition, though not one that parity forbids, and can shrink the spread between polarisations. r²SCAN misplaces the f levels of Pu, so the transitions from or to them are unreliable.", "The remaining notes are on the crystal's structure and ground state.", "The ground state's moments on plutonium are the spins alone, without the orbital moments that spin–orbit coupling brings. The real moments on plutonium, and their order, may be quite different, or they may vanish.", "The magnetic order is undecided, since the lowest states are too close to rank with confidence.", "The gap depends on the order: in r²SCAN and on the same k-points, another state, with a net moment of 4.0 μB per formula unit, has a gap that is 0.10 eV narrower."]}, "run_times": {"this_property": ["HSE06 single point with band energies, 2 runs (24 atoms, 18 k-points, bands at 6 k-points, spin-polarised): 12 to 13 min each on 16 vCPUs (Intel Xeon).", "PBEsol+U single point, 2 runs (24 atoms, 8 k-points, spin-polarised): 38 to 55 s each on 4 vCPUs (Intel Xeon).", "PBEsol+U search for the lowest filling of the orbitals (24 atoms, 8 k-points, spin-polarised, light settings): 2.0 min on 4 vCPUs (Intel Xeon).", "r²SCAN single point with independent-particle optics, 2 runs (24 atoms, 108 k-points, spin-polarised): 4.8 min (1 k-point for the optics, 86 empty bands) and 76 min (131 empty bands, k·p interpolation between the k-points) on 16 vCPUs (Intel Xeon).", "Together these used 28 vCPU-hours."]}}